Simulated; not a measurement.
{"formula": "Li2HfSe2S", "space_group": "Immm", "property": "effective masses", "method": {"name": "r²SCAN without spin–orbit coupling or phonons, as the bare bands' conductivity masses, averaged over each edge's carriers at 300 K", "program": "The DFT code and BoltzTraP2 26.3.1", "known_error": "In our tests against HSE06 with spin–orbit coupling, r²SCAN's mean masses were 8% off for the electrons of 12 semiconductors and 13% off for the holes of nine, which were mostly too light."}, "notes": ["A carrier's mass is the harmonic mean over directions.", "The distance to the next band is the least at one k-point, among the states within 0.1 eV of the edge.", "Coordinates of k are in the reciprocal axes of the conventional cell.", "The remaining notes are on the crystal's structure and ground state.", "The gap in r²SCAN is typically 20 to 30% too narrow, by our tests.", "With spin–orbit coupling a gap in r²SCAN is usually too narrow, so it needn't be nearer the real one than the gap without."], "caution": "Some of these results are doubtful; see the notes after them.", "structure": {"cell": {"a": 3.795, "b": 5.167, "c": 11.915}, "sites": [["Li", "4i", 0, 0, 0.3557], ["Hf", "2a", 0, 0, 0], ["Se", "4j", 0.5, 0, 0.1573], ["S", "2d", 0.5, 0, 0.5]], "relaxed_in": "r²SCAN", "starting_structure": "a calculated one, made by putting other elements into a structure from the Materials Project or the Crystallography Open Database and relaxing it with the learned potential PET-OMat"}, "values": {"electron_mass_mₑ": 0.45, "electron_masses_by_direction_mₑ": {"along b": 0.3, "along a": 0.35, "along c": 2.2}, "electron_density_of_states_mass_mₑ": 1.4, "effective_density_of_conduction_states_at_300_K_per_cm3": 4.3e+19, "conduction_bottom_at": "zone-boundary point k = (0.5, 0, 0.5)", "distance_to_the_next_conduction_band_eV": 0.72, "hole_mass_mₑ": 0.35, "hole_masses_by_direction_mₑ": {"along a": 0.16, "along b": 0.77, "along c": 1.2}, "hole_density_of_states_mass_mₑ": 0.5, "effective_density_of_valence_states_at_300_K_per_cm3": 8.9e+18, "valence_top_at": "Γ", "distance_to_the_next_valence_band_eV": 0.09}, "ground_state": {"method": "r²SCAN", "program": "dft", "energy_above_hull_meV_per_atom": 32, "magnetic_order": "none"}, "notes_on_the_results": {"notes": ["HSE06 puts the conduction bottom at zone-boundary point k = (0, 0, 1), so the electrons' masses may differ from these.", "The remaining notes are on the crystal's structure and ground state.", "The crystal's relaxation began in space group C2/m with 6 atoms in the primitive cell, and ended within 0.03 Å of the higher symmetry of space group Immm."]}, "run_times": {"this_property": ["r²SCAN single point with band energies, 5 runs (6 atoms, 75 k-points): from 16 s (bands at 138 k-points) to 24 s (bands at 320 k-points) on 4 vCPUs (Intel Xeon), summing to 1.7 min.", "BoltzTraP2, band interpolation and Boltzmann transport (6 atoms, 4 bands, 654 irreducible k-points): 9 s on 4 vCPUs (AMD EPYC).", "Together these used 7.3 vCPU-minutes."]}}